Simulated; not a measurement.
{"formula": "C18H26CuN4O8S2", "space_group": "P-1", "property": "orbital make-up of the electronic states", "method": {"name": "r²SCAN+rVV10, with Löwdin's projections of the states", "program": "our DFT code", "known_error": "In our tests on 61 crystals, our DFT code and VASP agreed within 0.05 eV on a centre and 1 point on a share nine times in ten, but another choice of orbitals often changes a share by 10 to 60% of itself, and typically moves a centre by 0.1 eV, or by 0.3 for an early metal's d and 0.7 for a metal's p."}, "notes": ["Our DFT code projects the states on free atoms' orbitals, made orthogonal by Löwdin's method, and our own script averages over energy, so counts and shares are approximate.", "A shell's centre is the mean energy of the middle 80% of its filled states, over all its element's atoms, and its marks are the means around their 10% and 90% points. Its count includes its share of the bonds, so a formally empty shell has one too.", "Energies are from the valence-band top, and states are counted down to −12 eV. A shell may have gaps between its marks, so its centre is a mean and needn't be a level. Weight in a distant band can pull a mark far out, and the centre too.", "The shares of the highest filled and the lowest empty state are means over any states that are degenerate with them. Those within 0.3 eV can differ, since a flatter band nearby can outweigh that state.", "The rest of the states lies in shells that aren't named, such as most elements' outer s, or in no orbital, as between the atoms. Most metals' empty p shells aren't projected on, so their neighbours' counts and shares take in part of that weight.", "The remaining notes are on the crystal's structure and ground state.", "r²SCAN binds monovalent Cu in oxides too weakly against divalent Cu and the metal, by about 0.1 eV for each Cu atom in our test against measurement. So it makes Cu₂O unstable against CuO and Cu, though the real one is stable.", "Without a U, the gap in r²SCAN+rVV10 of a compound with moments on an open d shell can be several times too narrow.", "r²SCAN+rVV10 can choose the wrong magnetic order, or give one to a crystal that really has none."], "caution": "Some of these results are doubtful; see the notes after them.", "values": {"filled_shells": {"N 2p": {"electrons_per_atom": 3.5, "centre_eV": -5.87, "lower_mark_eV": -8.9, "upper_mark_eV": -1.3}, "H 1s": {"electrons_per_atom": 0.6, "centre_eV": -6.15, "lower_mark_eV": -9.7, "upper_mark_eV": -3.3}, "Cu 3d": {"electrons_per_atom": 9.3, "centre_eV": -2.0, "lower_mark_eV": -4.3, "upper_mark_eV": -0.7}, "C 2p": {"electrons_per_atom": 2.8, "centre_eV": -5.41, "lower_mark_eV": -9.6, "upper_mark_eV": -1.6}, "O 2p": {"electrons_per_atom": 4.8, "centre_eV": -3.76, "lower_mark_eV": -7.6, "upper_mark_eV": -1.4}, "S 3p": {"electrons_per_atom": 1.5, "centre_eV": -7.11, "lower_mark_eV": -10.7, "upper_mark_eV": -4.6}}, "shares_within_0.3_eV_of_the_valence_band_top_percent": {"Cu 3d": 36, "C 2p": 22, "O 2p": 21, "N 2p": 15, "H 1s": 1, "the rest": 5}, "shares_within_0.3_eV_of_the_conduction_band_bottom_percent": {"Cu 3d": 57, "N 2p": 14, "O 2p": 12, "C 2p": 10, "H 1s": 1, "the rest": 6}, "shares_of_the_highest_filled_state_percent": {"C 2p": 36, "N 2p": 23, "O 2p": 17, "Cu 3d": 17, "H 1s": 1, "the rest": 5}, "shares_of_the_lowest_empty_state_percent": {"Cu 3d": 57, "N 2p": 13, "O 2p": 12, "C 2p": 10, "H 1s": 1, "the rest": 6}, "other_spins_edge_below_the_valence_band_top_eV": 0.24, "other_spins_edge_above_the_conduction_band_bottom_eV": 2.07, "top_and_bottom_have_opposite_spins": true}, "structure": {"cell": {"a": 6.855, "b": 8.364, "c": 9.419, "alpha": 86.9, "beta": 77.57, "gamma": 83.95}, "sites": [["N", "2i", 0.0182, 0.7746, 0.6172], ["N", "2i", 0.2832, 0.8876, 0.9793], ["H", "2i", -0.0223, 0.4725, 0.3367], ["H", "2i", 0.0465, 0.7824, 0.3914], ["H", "2i", 0.1186, 0.9775, 0.6751], ["H", "2i", 0.1663, 0.3863, 0.4309], ["H", "2i", 0.1721, 0.6243, 0.1257], ["H", "2i", 0.1932, 0.3531, 0.2431], ["H", "2i", 0.1938, 0.3523, 0.0243], ["H", "2i", 0.2161, 0.8949, 0.4558], ["H", "2i", 0.2561, 0.6835, 0.4551], ["H", "2i", 0.3158, 0.886, 0.0803], ["H", "2i", 0.3705, 0.966, 0.913], ["H", "2i", 0.4643, 0.8052, 0.7077], ["H", "2i", 0.483, 0.5374, 0.6073], ["Cu", "1a", 0, 0, 0], ["C", "2i", 0.0259, 0.8793, 0.7152], ["C", "2i", 0.0864, 0.3686, 0.3456], ["C", "2i", 0.1406, 0.7852, 0.471], ["C", "2i", 0.2441, 0.6023, 0.0134], ["C", "2i", 0.2558, 0.4516, 0.957], ["C", "2i", 0.3154, 0.7308, 0.9232], ["C", "2i", 0.3399, 0.4283, 0.8103], ["C", "2i", 0.4054, 0.7062, 0.7777], ["C", "2i", 0.4169, 0.5546, 0.7212], ["O", "2i", 0.0656, 0.1285, 0.1543], ["O", "2i", 0.1378, 0.1858, 0.8091], ["O", "2i", 0.3648, 0.259, 0.5828], ["O", "2i", 0.4978, 0.1294, 0.7857], ["S", "2i", 0.3362, 0.2368, 0.7399]], "relaxed_in": "r²SCAN+rVV10", "starting_structure": "a measured one from the Crystallography Open Database"}, "ground_state": {"method": "r²SCAN+rVV10", "program": "our DFT code", "energy_above_hull_meV_per_atom": 191, "magnetic_order": "ferromagnetic", "kind_of_order_is_decided_in_this_method": false}, "notes_on_the_results": {"notes": ["What a shell has below the lowest energy that is counted, as in the 2s bands of N, O and F, is left out, so its count can be short. That limit may run through a band here, so the marks and centres of S 3p may depend on it.", "The remaining notes are on the crystal's structure and ground state.", "Its volume ends 6% smaller than in the measured structure from which it began. The calculation leaves out thermal and zero-point expansion.", "The magnetic order is undecided, since the lowest states are too close to rank with confidence.", "The gap depends on the order: in r²SCAN+rVV10 and on the same k-points, another state, with opposed spins and no net moment, has a gap that is 0.08 eV wider."]}, "run_times": {"this_property": ["Our DFT code, r²SCAN+rVV10 single point with density of states (59 atoms, 36 k-points, 378-point k-mesh for the density of states, spin-polarised): 7.3 min on 16 vCPUs (AMD EPYC)."]}}